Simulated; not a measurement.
{"formula": "C6H6AsBrO3", "space_group": "P2_1/c", "property": "refractive index and optical absorption", "method": {"name": "r²SCAN+rVV10 by independent particles, moved to HSE06's gap, without excitons, local fields, phonons or spin–orbit coupling", "program": "dft", "known_error": "In our tests on three crystals of molecules or rare-gas atoms the refractive index was 6 to 9% too high, partly because their relaxed cells are denser than the measured ones."}, "notes": ["Local fields, which are strong in a molecule or a molecular ion, would lower the index most along its bonds, and can halve the birefringence, though they hardly changed a carbonate's.", "The onsets rest on HSE06's gap, which is too narrow in such crystals, and leave out excitons, which lower a real edge and so take back much of that error, or reverse it. In our two tests, that gap lay 0.3 and 0.4 eV above the measured edge of absorption.", "Coordinates of k are in the reciprocal axes of the conventional cell.", "The remaining notes are on the crystal's structure and ground state.", "In a crystal of molecules, the gap in r²SCAN+rVV10 was typically 35 to 45% narrower than by G₀W₀ in our tests."], "structure": {"cell": {"a": 9.295, "b": 9.06, "c": 10.074, "beta": 116.05}, "sites": [["C", "4e", 0.0243, 0.1757, 0.4288], ["C", "4e", 0.0328, 0.0846, 0.3217], ["C", "4e", 0.1531, 0.1784, 0.5682], ["C", "4e", 0.164, -0.005, 0.3493], ["C", "4e", 0.2849, 0.0884, 0.5971], ["C", "4e", 0.2913, 0.5041, 0.9893], ["H", "4e", 0.081, 0.7419, 0.0944], ["H", "4e", 0.1502, 0.2491, 0.6536], ["H", "4e", 0.1689, 0.5743, 0.7641], ["H", "4e", 0.3932, 0.5759, 0.0127], ["H", "4e", 0.4241, 0.7145, 0.2723], ["H", "4e", 0.4282, 0.1425, 0.9904], ["As", "4e", 0.4639, 0.093, 0.7854], ["O", "4e", 0.381, 0.6862, 0.7282], ["O", "4e", 0.4135, 0.1996, 0.8997], ["O", "4e", 0.4662, 0.0726, 0.1478], ["Br", "4e", 0.1411, 0.5797, 0.3702]], "relaxed_in": "r²SCAN+rVV10", "starting_structure": "a measured one from the Crystallography Open Database"}, "values": {"refractive_index_at_long_wavelengths": 1.8, "electronic_permittivity": 3.24, "refractive_index_at_589_nm": 1.84, "refractive_index_at_589_nm_by_polarisation": {"along b": 1.74, "at 25° from a": 1.74, "at 51° from c": 2.03}, "birefringence_at_long_wavelengths": 0.255, "birefringence_at_589_nm": 0.288, "abbe_number": 26, "onset_of_direct_absorption_at_1_per_μm_eV": 5.02, "onset_above_band_gap_eV": 0.03, "onset_of_direct_absorption_at_10_per_μm_eV": 5.12, "direct_absorption_at_589_nm_per_μm": 0, "efficiency_of_an_ideal_solar_cell_0.5_μm_thick_by_direct_absorption_percent": 0.0}, "ground_state": {"method": "r²SCAN+rVV10", "program": "dft", "energy_above_hull_meV_per_atom": 245, "magnetic_order": "none"}, "notes_on_the_results": {"notes": ["Every transition is moved up by 0.80 eV, which makes the least direct gap 4.99 eV, as in HSE06. That is also its band gap, to within 0.02 eV.", "The transition across r²SCAN+rVV10's least direct gap, at the zone-boundary point k = (0.5, 0, 0), is forbidden or nearly so: its Kane energy 2|p|²/m is under 0.01 eV. The first transition at that point whose mean Kane energy is 1 eV or more lies 0.16 eV higher.", "The polarisations' onsets lie close together: their spread, from where one reaches 1 per μm to where all do, is 0.04 eV.", "Up to 12 eV, the mean ε₂, smoothed by 0.1 eV, has peaks of 6.8 at 5.3 eV, 3.8 at 5.9 eV, 1.8 at 7.6 eV and 2.7 at 9.5 eV."]}, "run_times": {"this_property": ["HSE06 single point with band energies (68 atoms, 6 k-points, bands at 7 k-points): 61 s on 16 vCPUs (Intel Xeon).", "r²SCAN+rVV10 single point with independent-particle optics (68 atoms, 3×3×3 k-mesh, 316 bands, k·p interpolation between the k-points): 68 s on 16 vCPUs (Intel Xeon).", "r²SCAN+rVV10 single point with independent-particle optics (68 atoms, 3×3×3 k-mesh, 1 k-point for the optics, 107 empty bands): 86 s on 16 vCPUs (Intel Xeon).", "Together these used 57 vCPU-minutes."]}}